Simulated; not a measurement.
{"material": "ScNiGa₂ on AlP(001)", "family": "metallic compounds on III–V and II–VI semiconductors", "design": {"semiconductor": "AlP", "face": "(001)", "contact": "ScNiGa2"}, "name": "ScNiGa₂ on AlP(001)", "semiconductor": "AlP", "semiconductor_face": "(001)", "contact": "ScNiGa2", "contact_structure": "relaxed from COD 1522446", "contact_space_group": "Cmcm", "spin": "none, so any magnetic order is left out", "terminating_element": null, "segregated_element": null, "method": "Periodic cells of alternating semiconductor and contact, each with two interfaces and its own orientation of the contact, which takes the strain. The learned potential PET-MAD chose each cell's endings and arrangement. Our DFT code then relaxed all but the semiconductor's middle in r²SCAN (PAW, 480 eV). A barrier joins r²SCAN's Fermi level to the bulk's HSE06 band edges through the electrostatic potential in that middle, with spin–orbit coupling in the valence edge. It and the interface energy are means of the cell's two interfaces. The interface energy is against the bulk semiconductor and the strained contact, whose strain energy is the learned potential's, at the chemical potentials given, which are in the middle of any range that is left free, and against the pure element for any added atoms. That with no reservoir has each cell at the potentials that favour it least, of those that the two crystals allow. A relaxation has settled once its forces are under 0.12 eV/Å and the next step promises under 0.03 eV, or once they are under 0.35 eV/Å and two steps have gained under 0.03 eV.", "check_against_measurements": {"summary": "This method failed its comparison with measurements on such contacts. Against 47 published barriers of cleanly laid contacts on III–V crystals, nearly all pure metals and two on an antimony-covered face, it was 0.30 eV off (root mean square), and 0.19 eV too low on average. The difference between two contacts on one crystal was 0.22 eV off, which is worse than the 0.17 eV of predicting none, though the difference between two semiconductors under one metal did beat that. These compounds, the ordered alloys and interface energies are unchecked. So these values are this method's, and aren't known to be a real contact's.", "properties": {}}, "notes": ["every interface is clean and at 0 K; the search lets the outer 3 to 4 Å of each crystal mix, which for a reactive metal can take up most or all of the contact, as that may be only 11 Å thick", "the search is short and can miss the lowest arrangement, and the barriers have no image lowering or band bending", "the k-mesh is shifted to leave out the zone's centre, so states at a band's very edge aren't sampled; a negative barrier means that the Fermi level lies in the band, and its size is rough", "VASP supplied the band edges' small steps from the k-mesh to the true extrema, and the spin–orbit shift"], "caution": "Some of these results are doubtful; see the notes after them.", "electron_barrier_eV": 0.49, "hole_barrier_eV": 1.77, "hse06_band_gap_eV": 2.26, "interface_energy_J_per_m2": 0.71, "interface_energy_with_no_reservoir_J_per_m2": 2.17, "values_are": "means over the cells", "cells_without_a_result": 0, "barrier_standard_error_eV": 0.12, "barrier_standard_error_is": "from these cells' scatter", "chemical_potentials_against_the_elements_eV": {"Al": -0.75, "P": -0.75, "Sc": -0.93, "Ni": -0.93, "Ga": -0.46}, "cells": [{"contact_face": "(001)", "contact_strains_percent": [6.7, -2.0], "area_angstrom2": 59.9, "formula": "Al32Ga24Ni13P36Sc17", "electron_barrier_eV": 0.37, "hole_barrier_eV": 1.89, "interface_energy_J_per_m2": 0.66, "rough_electron_barriers_at_the_semiconductors_upper_and_lower_faces_from_the_field_in_its_middle_eV": [0.29, 0.45], "k_mesh": [6, 2, 1], "largest_force_eV_per_angstrom": 0.077, "relaxation_settled": true, "thickest_mixed_layer_angstrom": 0.0, "contact_atoms": 54, "contact_atoms_over_3.6_angstrom_from_the_semiconductors": 37, "structure_from_the_learned_potential": {"lattice_angstrom": [[3.869, 3.869, 0.0], [-7.738, 7.738, 0.0], [-2.197, -0.074, 37.907]], "species": ["Sc", "Sc", "Ni", "Ni", "Ni", "Sc", "Ga", "Ga", "Ga", "Ga", "Ga", "Ga", "Ni", "Sc", "Ni", "Sc", "Sc", "P", "P", "P", "P", "Sc", "Al", "Al", "Al", "Al", "P", "P", "P", "P", "Al", "Al", "Al", "Al", "P", "P", "P", "P", "Al", "Al", "Al", "Al", "P", "P", "P", "P", "Al", "Al", "Al", "Al", "P", "P", "P", "P", "Al", "Al", "Al", "Al", "P", "P", "P", "P", "Al", "Al", "Al", "Al", "P", "P", "P", "P", "Al", "Al", "Al", "Al", "P", "P", "P", "P", "Al", "Al", "Al", "Al", "P", "P", "P", "P", "Sc", "Ni", "Ni", "Sc", "Sc", "Sc", "Ga", "Ga", "Ga", "Ga", "Ga", "Ga", "Ni", "Ni", "Sc", "Ni", "Sc", "Sc", "Ga", "Ga", "Ga", "Ga", "Ga", "Ga", "Sc", "Sc", "Sc", "Ni", "Ni", "Ni", "Ga", "Ga", "Ga", "Ga", "Ga", "Ga"], "cartesian_positions_angstrom": [[0.509, 5.208, -15.275], [-3.458, 6.379, -15.264], [-2.41, 3.904, -15.182], [-2.454, 8.946, -15.342], [1.413, 2.479, -15.209], [-7.459, 7.708, -15.213], [-4.541, 8.893, -14.078], [-0.799, 7.786, -14.0], [-0.75, 2.643, -13.851], [-1.519, 5.405, -13.31], [2.015, 3.91, -13.287], [-5.635, 6.366, -13.351], [-3.905, 10.43, -12.352], [-6.564, 8.956, -12.221], [-0.094, 3.974, -11.886], [-2.946, 3.59, -11.88], [-3.026, 7.683, -11.995], [-3.84, 5.684, -10.464], [0.006, 5.67, -10.318], [-3.96, 9.555, -10.345], [-0.106, 2.274, -10.258], [2.249, 3.974, -10.537], [-5.761, 5.74, -9.038], [-1.981, 5.786, -8.975], [-5.893, 9.516, -8.838], [1.813, 6.03, -8.754], [1.977, 3.881, -7.594], [-1.935, 7.728, -7.584], [-5.812, 7.618, -7.529], [-1.958, 3.998, -7.408], [0.007, -0.013, -6.147], [0.037, 3.876, -6.149], [-3.931, 3.879, -6.129], [-3.844, 7.732, -6.172], [0.0, 1.935, -4.788], [0.0, 5.804, -4.788], [-3.869, 5.804, -4.788], [-3.869, 9.673, -4.788], [-1.935, 9.673, -3.42], [1.935, 1.935, -3.42], [1.935, 5.804, -3.42], [-1.935, 5.804, -3.42], [-5.804, 7.738, -2.052], [1.935, 3.869, -2.052], [-1.935, 3.869, -2.052], [-1.935, 7.738, -2.052], [-3.869, 3.869, -0.684], [-3.869, 7.738, -0.684], [0.0, 0.0, -0.684], [0.0, 3.869, -0.684], [-3.869, 5.804, 0.684], [-3.869, 9.673, 0.684], [0.0, 1.935, 0.684], [0.0, 5.804, 0.684], [1.935, 5.804, 2.052], [-1.935, 5.804, 2.052], [-5.804, 5.804, 2.052], [1.935, 1.935, 2.052], [-1.935, 3.869, 3.42], [-1.935, 7.738, 3.42], [-5.804, 7.738, 3.42], [1.935, 3.869, 3.42], [0.0, 0.0, 4.788], [0.0, 3.869, 4.788], [-3.869, 3.869, 4.788], [-3.869, 7.738, 4.788], [0.022, 1.943, 6.164], [-0.016, 5.811, 6.184], [-3.896, 5.798, 6.176], [-3.856, 9.663, 6.158], [-1.92, 1.962, 7.498], [-5.774, 9.618, 7.519], [-1.971, 5.82, 7.53], [-5.823, 5.814, 7.554], [2.072, 3.861, 8.797], [-1.961, 3.895, 8.928], [-2.057, 7.742, 8.946], [-5.784, 7.713, 8.977], [0.147, 3.886, 10.047], [-0.122, 7.685, 10.215], [0.012, 0.03, 10.329], [-3.909, 7.728, 10.438], [0.196, 5.708, 11.536], [0.15, 2.084, 11.565], [-3.992, 5.644, 11.871], [-3.986, 9.774, 11.91], [-1.91, 3.821, 12.264], [1.719, 2.407, 13.158], [-2.139, 9.166, 13.19], [2.456, 4.901, 13.28], [-5.006, 7.732, 13.33], [-1.284, 6.57, 13.412], [-0.073, 3.762, 14.433], [-3.863, 5.158, 14.437], [-3.922, 10.298, 14.498], [1.031, 6.473, 15.012], [0.882, 1.164, 15.105], [-2.928, 7.745, 15.141], [-0.746, 7.605, 16.329], [-4.669, 8.874, 16.374], [2.015, 3.738, 16.376], [-0.785, 2.433, 16.361], [-5.659, 6.352, 16.388], [-1.764, 5.103, 16.382], [-2.89, 7.656, 17.664], [0.957, 6.373, 17.593], [0.914, 1.166, 17.641], [-3.93, 5.14, 18.235], [-0.099, 3.825, 18.242], [-3.948, 10.295, 18.241], [-1.136, 6.42, 19.516], [-1.256, 1.258, 19.511], [-5.043, 7.724, 19.504], [-2.202, 9.079, 19.522], [-2.225, 3.891, 19.51], [1.628, 2.6, 19.494], [-3.902, 5.143, 20.785], [-0.108, 3.796, 20.782], [-3.96, 10.324, 20.778], [-2.885, 7.635, 21.378], [0.959, 6.412, 21.462], [0.912, 1.171, 21.34]]}, "structure_relaxed_in_r2scan": {"lattice_angstrom": [[3.869, 3.869, 0.0], [-7.738, 7.738, 0.0], [-2.188, -0.08, 37.864]], "species": ["Sc", "Sc", "Ni", "Ni", "Ni", "Sc", "Ga", "Ga", "Ga", "Ga", "Ga", "Ga", "Ni", "Sc", "Ni", "Sc", "Sc", "P", "P", "P", "P", "Sc", "Al", "Al", "Al", "Al", "P", "P", "P", "P", "Al", "Al", "Al", "Al", "P", "P", "P", "P", "Al", "Al", "Al", "Al", "P", "P", "P", "P", "Al", "Al", "Al", "Al", "P", "P", "P", "P", "Al", "Al", "Al", "Al", "P", "P", "P", "P", "Al", "Al", "Al", "Al", "P", "P", "P", "P", "Al", "Al", "Al", "Al", "P", "P", "P", "P", "Al", "Al", "Al", "Al", "P", "P", "P", "P", "Sc", "Ni", "Ni", "Sc", "Sc", "Sc", "Ga", "Ga", "Ga", "Ga", "Ga", "Ga", "Ni", "Ni", "Sc", "Ni", "Sc", "Sc", "Ga", "Ga", "Ga", "Ga", "Ga", "Ga", "Sc", "Sc", "Sc", "Ni", "Ni", "Ni", "Ga", "Ga", "Ga", "Ga", "Ga", "Ga"], "cartesian_positions_angstrom": [[0.5, 5.249, -15.232], [-3.476, 6.388, -15.268], [-2.441, 3.917, -15.153], [-2.483, 8.958, -15.377], [1.4, 2.506, -15.161], [-7.435, 7.758, -15.204], [-4.526, 8.944, -14.086], [-0.889, 7.775, -14.025], [-0.765, 2.662, -13.845], [-1.536, 5.375, -13.288], [2.049, 3.951, -13.278], [-5.623, 6.319, -13.329], [-3.894, 10.457, -12.334], [-6.536, 8.952, -12.219], [-0.059, 3.973, -11.855], [-3.05, 3.576, -11.938], [-3.126, 7.595, -12.036], [-3.825, 5.648, -10.411], [0.039, 5.659, -10.284], [-3.971, 9.516, -10.354], [-0.076, 2.282, -10.258], [2.273, 3.998, -10.537], [-5.774, 5.731, -9.048], [-1.954, 5.79, -8.977], [-5.87, 9.503, -8.852], [1.838, 6.046, -8.757], [1.982, 3.882, -7.598], [-1.938, 7.728, -7.576], [-5.813, 7.612, -7.531], [-1.952, 4.005, -7.402], [0.006, -0.014, -6.163], [0.044, 3.877, -6.166], [-3.93, 3.878, -6.143], [-3.849, 7.732, -6.185], [0.0, 1.935, -4.788], [0.0, 5.804, -4.788], [-3.869, 5.804, -4.788], [-3.869, 9.673, -4.788], [-1.935, 9.673, -3.42], [1.935, 1.935, -3.42], [1.935, 5.804, -3.42], [-1.935, 5.804, -3.42], [-5.804, 7.738, -2.052], [1.935, 3.869, -2.052], [-1.935, 3.869, -2.052], [-1.935, 7.738, -2.052], [-3.869, 3.869, -0.684], [-3.869, 7.738, -0.684], [0.0, 0.0, -0.684], [0.0, 3.869, -0.684], [-3.869, 5.804, 0.684], [-3.869, 9.673, 0.684], [0.0, 1.935, 0.684], [0.0, 5.804, 0.684], [1.935, 5.804, 2.052], [-1.935, 5.804, 2.052], [-5.804, 5.804, 2.052], [1.935, 1.935, 2.052], [-1.935, 3.869, 3.42], [-1.935, 7.738, 3.42], [-5.804, 7.738, 3.42], [1.935, 3.869, 3.42], [0.0, 0.0, 4.788], [0.0, 3.869, 4.788], [-3.869, 3.869, 4.788], [-3.869, 7.738, 4.788], [0.016, 1.94, 6.157], [-0.018, 5.809, 6.176], [-3.896, 5.797, 6.17], [-3.858, 9.663, 6.153], [-1.924, 1.956, 7.516], [-5.78, 9.619, 7.531], [-1.972, 5.805, 7.548], [-5.825, 5.808, 7.568], [2.058, 3.855, 8.807], [-1.965, 3.881, 8.932], [-2.062, 7.733, 8.946], [-5.796, 7.714, 8.969], [0.135, 3.87, 10.083], [-0.132, 7.689, 10.23], [0.002, 0.014, 10.351], [-3.922, 7.721, 10.453], [0.187, 5.708, 11.539], [0.134, 2.06, 11.586], [-3.995, 5.628, 11.868], [-3.972, 9.759, 11.914], [-1.941, 3.816, 12.301], [1.748, 2.413, 13.12], [-2.115, 9.189, 13.172], [2.442, 4.924, 13.322], [-4.976, 7.713, 13.318], [-1.27, 6.571, 13.442], [-0.068, 3.778, 14.413], [-3.815, 5.186, 14.454], [-3.877, 10.335, 14.486], [1.025, 6.501, 15.017], [0.893, 1.2, 15.091], [-2.927, 7.767, 15.115], [-0.758, 7.626, 16.305], [-4.671, 8.901, 16.317], [2.019, 3.781, 16.352], [-0.788, 2.436, 16.33], [-5.646, 6.398, 16.382], [-1.754, 5.139, 16.377], [-2.896, 7.687, 17.63], [0.946, 6.385, 17.575], [0.922, 1.192, 17.611], [-3.917, 5.13, 18.202], [-0.099, 3.81, 18.223], [-3.952, 10.281, 18.208], [-1.144, 6.386, 19.494], [-1.246, 1.244, 19.486], [-5.051, 7.707, 19.492], [-2.196, 9.081, 19.5], [-2.223, 3.881, 19.483], [1.634, 2.609, 19.472], [-3.897, 5.128, 20.746], [-0.101, 3.799, 20.768], [-3.958, 10.333, 20.738], [-2.885, 7.634, 21.335], [0.954, 6.434, 21.429], [0.889, 1.195, 21.317]]}}, {"contact_face": "(001)", "contact_strains_percent": [1.2, -7.0], "area_angstrom2": 89.8, "formula": "Al54Ga50Ni29P60Sc33", "electron_barrier_eV": 0.61, "hole_barrier_eV": 1.65, "interface_energy_J_per_m2": 0.77, "k_mesh": [4, 2, 1], "largest_force_eV_per_angstrom": 0.094, "relaxation_settled": true, "thickest_mixed_layer_angstrom": 1.6, "contact_atoms": 112, "contact_atoms_over_3.6_angstrom_from_the_semiconductors": 84, "structure_from_the_learned_potential": {"lattice_angstrom": [[7.738, 0.0, 0.0], [0.0, 11.608, 0.0], [-3.399, 2.702, 45.19]], "species": ["Ga", "Ga", "Ga", "Ga", "Ga", "Ga", "Ga", "Ga", "Ga", "Ga", "Sc", "Ni", "Ni", "Ni", "Sc", "Sc", "Ni", "Sc", "Ni", "Sc", "Al", "P", "P", "P", "Sc", "P", "P", "P", "Sc", "Al", "Al", "Al", "Al", "Al", "P", "P", "P", "P", "P", "P", "Al", "Al", "Al", "Al", "Al", "Al", "P", "P", "P", "P", "P", "P", "Al", "Al", "Al", "Al", "Al", "Al", "P", "P", "P", "P", "P", "P", "Al", "Al", "Al", "Al", "Al", "Al", "P", "P", "P", "P", "P", "P", "Al", "Al", "Al", "Al", "Al", "Al", "P", "P", "P", "P", "P", "P", "Al", "Al", "Al", "Al", "Al", "Al", "P", "P", "P", "P", "P", "P", "Al", "Al", "Al", "Al", "Al", "Al", "P", "P", "P", "P", "P", "P", "Al", "Al", "Al", "Al", "Al", "Al", "P", "P", "P", "P", "P", "P", "Al", "Al", "Al", "Al", "Al", "Al", "P", "P", "P", "P", "P", "Sc", "P", "Ni", "Sc", "Sc", "Ni", "Sc", "Sc", "Ni", "Ni", "Sc", "Ga", "Ga", "Ga", "Ga", "Ga", "Ga", "Ga", "Ga", "Ga", "Ga", "Sc", "Sc", "Sc", "Sc", "Sc", "Ni", "Ni", "Ni", "Ni", "Ni", "Ga", "Ga", "Ga", "Ga", "Ga", "Ga", "Ga", "Ga", "Ga", "Ga", "Sc", "Sc", "Sc", "Sc", "Sc", "Ni", "Ni", "Ni", "Ni", "Ni", "Ga", "Ga", "Ga", "Ga", "Ga", "Ga", "Ga", "Ga", "Ga", "Ga", "Sc", "Sc", "Sc", "Sc", "Sc", "Ni", "Ni", "Ni", "Ni", "Ni", "Ga", "Ga", "Ga", "Ga", "Ga", "Ga", "Ga", "Ga", "Ga", "Ga", "Sc", "Sc", "Sc", "Sc", "Sc", "Ni", "Ni", "Ni", "Ni", "Ni"], "cartesian_positions_angstrom": [[4.153, 2.219, -17.01], [7.312, 11.368, -17.011], [5.653, 6.716, -16.965], [2.61, 9.138, -16.912], [1.132, 4.498, -16.83], [2.428, 0.151, -16.407], [5.422, 9.547, -16.344], [0.844, 7.112, -16.188], [7.263, 2.548, -16.136], [3.894, 4.877, -16.108], [5.348, 0.599, -15.27], [6.559, 7.863, -15.115], [5.224, 3.185, -15.014], [0.513, 0.657, -15.002], [3.77, 7.513, -14.957], [2.42, 2.714, -14.919], [3.523, 10.297, -14.819], [0.775, 9.616, -14.727], [1.931, 5.574, -14.65], [6.979, 5.284, -14.659], [5.46, 9.498, -13.756], [2.209, 0.202, -13.607], [6.788, 11.318, -13.273], [1.894, 7.507, -13.212], [7.47, 2.165, -13.191], [5.888, 7.278, -13.031], [1.556, 4.099, -12.97], [5.511, 3.783, -12.92], [4.248, 0.048, -12.116], [3.802, 7.66, -11.714], [0.086, 7.661, -11.672], [3.578, 3.916, -11.578], [0.684, 11.474, -11.562], [7.482, 4.139, -11.411], [3.936, 9.675, -10.438], [0.006, 1.939, -10.352], [3.789, 1.908, -10.34], [0.137, 9.6, -10.271], [3.792, 5.823, -10.223], [7.679, 5.948, -10.055], [5.824, 9.67, -8.973], [5.74, 1.928, -8.965], [2.073, 9.626, -8.91], [1.934, 1.934, -8.9], [5.692, 5.844, -8.803], [1.935, 5.814, -8.787], [5.804, 11.603, -7.585], [1.94, 11.584, -7.562], [5.795, 3.847, -7.547], [5.79, 7.796, -7.506], [1.925, 3.843, -7.506], [1.963, 7.754, -7.475], [3.874, -0.001, -6.169], [3.87, 3.859, -6.146], [3.882, 7.75, -6.115], [0.0, -0.006, -6.174], [-0.015, 3.865, -6.145], [0.0, 7.748, -6.143], [3.869, 1.935, -4.788], [3.869, 5.804, -4.788], [3.869, 9.673, -4.788], [0.0, 1.935, -4.788], [0.0, 5.804, -4.788], [0.0, 9.673, -4.788], [5.804, 9.673, -3.42], [5.804, 1.935, -3.42], [5.804, 5.804, -3.42], [1.935, 9.673, -3.42], [1.935, 1.935, -3.42], [1.935, 5.804, -3.42], [5.804, 11.608, -2.052], [5.804, 3.869, -2.052], [5.804, 7.738, -2.052], [1.935, 11.608, -2.052], [1.935, 3.869, -2.052], [1.935, 7.738, -2.052], [0.0, 7.738, -0.684], [0.0, 0.0, -0.684], [0.0, 3.869, -0.684], [3.869, 7.738, -0.684], [3.869, 0.0, -0.684], [3.869, 3.869, -0.684], [0.0, 9.673, 0.684], [0.0, 1.935, 0.684], [0.0, 5.804, 0.684], [3.869, 9.673, 0.684], [3.869, 1.935, 0.684], [3.869, 5.804, 0.684], [1.935, 5.804, 2.052], [1.935, 9.673, 2.052], [1.935, 1.935, 2.052], [5.804, 5.804, 2.052], [5.804, 9.673, 2.052], [5.804, 1.935, 2.052], [1.935, 7.738, 3.42], [1.935, 11.608, 3.42], [1.935, 3.869, 3.42], [5.804, 7.738, 3.42], [5.804, 11.608, 3.42], [5.804, 3.869, 3.42], [3.869, 3.869, 4.788], [3.869, 7.738, 4.788], [3.869, 0.0, 4.788], [7.738, 3.869, 4.788], [7.738, 7.738, 4.788], [7.738, 0.0, 4.788], [3.886, 5.791, 6.146], [3.879, 9.686, 6.162], [3.865, 1.937, 6.178], [7.721, 5.788, 6.159], [7.724, 9.689, 6.173], [7.744, 1.933, 6.176], [1.943, 5.698, 7.464], [1.938, 9.786, 7.501], [5.794, 5.772, 7.542], [5.807, 1.939, 7.545], [5.794, 9.708, 7.559], [1.934, 1.922, 7.562], [1.96, 7.722, 8.664], [5.835, 7.728, 8.901], [5.778, 0.019, 8.943], [5.783, 3.868, 8.943], [1.912, 3.844, 8.964], [1.93, 0.038, 9.007], [3.76, 7.699, 10.088], [0.183, 7.698, 10.114], [3.847, 3.823, 10.338], [7.682, 0.032, 10.358], [7.711, 3.892, 10.353], [3.889, 0.097, 10.384], [0.103, 9.573, 11.545], [3.937, 9.592, 11.623], [3.912, 5.828, 11.615], [0.099, 5.9, 11.704], [7.473, 1.982, 11.726], [5.806, 7.65, 11.957], [3.88, 2.005, 11.982], [2.014, 9.485, 12.625], [5.712, 4.593, 13.194], [2.261, 6.964, 13.302], [5.865, 1.979, 13.358], [1.409, 2.342, 13.535], [4.075, 11.559, 13.621], [4.226, 8.969, 13.729], [7.389, 6.447, 13.807], [7.229, 9.348, 14.001], [5.36, 7.188, 14.817], [6.945, 0.374, 14.909], [4.17, 2.638, 14.961], [0.93, 4.825, 14.964], [2.236, 9.528, 14.984], [3.661, 5.171, 15.476], [6.839, 2.938, 15.507], [2.037, 0.512, 15.525], [0.64, 7.528, 15.702], [5.179, 9.939, 15.708], [3.515, 7.82, 16.922], [5.06, 0.919, 17.096], [6.577, 5.557, 16.871], [0.34, 10.193, 17.064], [2.018, 3.171, 16.955], [0.182, 1.248, 16.967], [1.77, 5.832, 16.996], [3.232, 10.54, 16.969], [4.873, 3.562, 17.03], [6.342, 8.196, 16.947], [5.205, 9.867, 18.309], [6.837, 2.94, 18.276], [0.593, 7.531, 18.291], [2.139, 0.598, 18.281], [3.714, 5.233, 18.27], [6.966, 0.222, 19.0], [0.766, 4.839, 18.952], [2.323, 9.475, 18.96], [3.853, 2.538, 19.004], [5.414, 7.164, 18.95], [0.977, 2.222, 20.29], [2.522, 6.853, 20.279], [4.055, 11.511, 20.304], [5.617, 4.544, 20.266], [7.158, 9.182, 20.293], [4.277, 8.846, 20.297], [5.83, 1.894, 20.284], [7.375, 6.532, 20.287], [1.186, 11.167, 20.287], [2.734, 4.218, 20.296], [6.961, 0.208, 21.625], [0.765, 4.851, 21.602], [2.312, 9.485, 21.609], [3.873, 2.532, 21.624], [5.413, 7.169, 21.602], [5.245, 9.88, 22.282], [6.79, 2.92, 22.273], [0.607, 7.561, 22.279], [2.148, 0.589, 22.284], [3.708, 5.241, 22.28], [3.505, 7.862, 23.602], [5.045, 0.896, 23.614], [6.592, 5.556, 23.593], [0.408, 10.18, 23.608], [1.946, 3.227, 23.588], [0.197, 1.241, 23.605], [1.746, 5.886, 23.583], [3.286, 10.512, 23.605], [4.831, 3.569, 23.609], [6.388, 8.203, 23.594], [5.236, 9.866, 24.925], [6.79, 2.932, 24.89], [0.619, 7.558, 24.934], [2.166, 0.578, 24.914], [3.684, 5.25, 24.932], [6.952, 0.182, 25.584], [0.789, 4.89, 25.581], [2.31, 9.462, 25.608], [3.842, 2.527, 25.583], [5.423, 7.177, 25.601], [0.978, 2.247, 26.802], [2.542, 6.838, 27.021], [4.045, 11.448, 26.974], [5.613, 4.571, 26.88], [7.142, 9.198, 26.926], [4.294, 8.826, 26.928], [5.819, 1.857, 26.829], [7.376, 6.582, 26.925], [1.161, 11.171, 26.895], [2.768, 4.24, 26.958]]}, "structure_relaxed_in_r2scan": {"lattice_angstrom": [[7.738, 0.0, 0.0], [0.0, 11.608, 0.0], [-3.4, 2.694, 45.232]], "species": ["Ga", "Ga", "Ga", "Ga", "Ga", "Ga", "Ga", "Ga", "Ga", "Ga", "Sc", "Ni", "Ni", "Ni", "Sc", "Sc", "Ni", "Sc", "Ni", "Sc", "Al", "P", "P", "P", "Sc", "P", "P", "P", "Sc", "Al", "Al", "Al", "Al", "Al", "P", "P", "P", "P", "P", "P", "Al", "Al", "Al", "Al", "Al", "Al", "P", "P", "P", "P", "P", "P", "Al", "Al", "Al", "Al", "Al", "Al", "P", "P", "P", "P", "P", "P", "Al", "Al", "Al", "Al", "Al", "Al", "P", "P", "P", "P", "P", "P", "Al", "Al", "Al", "Al", "Al", "Al", "P", "P", "P", "P", "P", "P", "Al", "Al", "Al", "Al", "Al", "Al", "P", "P", "P", "P", "P", "P", "Al", "Al", "Al", "Al", "Al", "Al", "P", "P", "P", "P", "P", "P", "Al", "Al", "Al", "Al", "Al", "Al", "P", "P", "P", "P", "P", "P", "Al", "Al", "Al", "Al", "Al", "Al", "P", "P", "P", "P", "P", "Sc", "P", "Ni", "Sc", "Sc", "Ni", "Sc", "Sc", "Ni", "Ni", "Sc", "Ga", "Ga", "Ga", "Ga", "Ga", "Ga", "Ga", "Ga", "Ga", "Ga", "Sc", "Sc", "Sc", "Sc", "Sc", "Ni", "Ni", "Ni", "Ni", "Ni", "Ga", "Ga", "Ga", "Ga", "Ga", "Ga", "Ga", "Ga", "Ga", "Ga", "Sc", "Sc", "Sc", "Sc", "Sc", "Ni", "Ni", "Ni", "Ni", "Ni", "Ga", "Ga", "Ga", "Ga", "Ga", "Ga", "Ga", "Ga", "Ga", "Ga", "Sc", "Sc", "Sc", "Sc", "Sc", "Ni", "Ni", "Ni", "Ni", "Ni", "Ga", "Ga", "Ga", "Ga", "Ga", "Ga", "Ga", "Ga", "Ga", "Ga", "Sc", "Sc", "Sc", "Sc", "Sc", "Ni", "Ni", "Ni", "Ni", "Ni"], "cartesian_positions_angstrom": [[4.144, 2.23, -17.032], [7.324, 11.376, -17.029], [5.628, 6.721, -16.986], [2.6, 9.142, -16.921], [1.13, 4.508, -16.83], [2.405, 0.146, -16.438], [5.403, 9.542, -16.371], [0.858, 7.114, -16.212], [7.277, 2.555, -16.172], [3.856, 4.86, -16.135], [5.357, 0.612, -15.301], [6.552, 7.873, -15.141], [5.239, 3.181, -14.999], [0.49, 0.631, -15.005], [3.776, 7.519, -14.962], [2.409, 2.679, -14.914], [3.487, 10.368, -14.786], [0.759, 9.57, -14.687], [1.937, 5.571, -14.615], [6.906, 5.303, -14.737], [5.455, 9.515, -13.794], [2.159, 0.221, -13.601], [6.74, 11.33, -13.242], [1.917, 7.494, -13.173], [7.453, 2.18, -13.241], [5.913, 7.296, -13.043], [1.586, 4.098, -12.954], [5.529, 3.819, -12.911], [4.211, 0.012, -12.15], [3.842, 7.668, -11.728], [0.099, 7.664, -11.668], [3.599, 3.91, -11.582], [0.66, 11.485, -11.557], [7.504, 4.136, -11.416], [3.935, 9.658, -10.418], [0.031, 1.94, -10.355], [3.816, 1.902, -10.347], [0.143, 9.601, -10.265], [3.799, 5.827, -10.228], [7.682, 5.948, -10.055], [5.831, 9.674, -8.988], [5.762, 1.92, -8.991], [2.076, 9.626, -8.912], [1.959, 1.928, -8.919], [5.694, 5.839, -8.814], [1.939, 5.812, -8.802], [5.813, 11.606, -7.588], [1.948, 11.588, -7.559], [5.798, 3.839, -7.551], [5.791, 7.794, -7.512], [1.929, 3.84, -7.511], [1.958, 7.751, -7.475], [3.882, 0.0, -6.182], [3.873, 3.858, -6.158], [3.882, 7.748, -6.129], [0.005, -0.006, -6.184], [-0.014, 3.864, -6.159], [-0.003, 7.747, -6.152], [3.869, 1.935, -4.788], [3.869, 5.804, -4.788], [3.869, 9.673, -4.788], [0.0, 1.935, -4.788], [0.0, 5.804, -4.788], [0.0, 9.673, -4.788], [5.804, 9.673, -3.42], [5.804, 1.935, -3.42], [5.804, 5.804, -3.42], [1.935, 9.673, -3.42], [1.935, 1.935, -3.42], [1.935, 5.804, -3.42], [5.804, 11.608, -2.052], [5.804, 3.869, -2.052], [5.804, 7.738, -2.052], [1.935, 11.608, -2.052], [1.935, 3.869, -2.052], [1.935, 7.738, -2.052], [0.0, 7.738, -0.684], [0.0, 0.0, -0.684], [0.0, 3.869, -0.684], [3.869, 7.738, -0.684], [3.869, 0.0, -0.684], [3.869, 3.869, -0.684], [0.0, 9.673, 0.684], [0.0, 1.935, 0.684], [0.0, 5.804, 0.684], [3.869, 9.673, 0.684], [3.869, 1.935, 0.684], [3.869, 5.804, 0.684], [1.935, 5.804, 2.052], [1.935, 9.673, 2.052], [1.935, 1.935, 2.052], [5.804, 5.804, 2.052], [5.804, 9.673, 2.052], [5.804, 1.935, 2.052], [1.935, 7.738, 3.42], [1.935, 11.608, 3.42], [1.935, 3.869, 3.42], [5.804, 7.738, 3.42], [5.804, 11.608, 3.42], [5.804, 3.869, 3.42], [3.869, 3.869, 4.788], [3.869, 7.738, 4.788], [3.869, 0.0, 4.788], [7.738, 3.869, 4.788], [7.738, 7.738, 4.788], [7.738, 0.0, 4.788], [3.892, 5.79, 6.14], [3.883, 9.687, 6.163], [3.868, 1.935, 6.174], [7.721, 5.789, 6.155], [7.724, 9.688, 6.169], [7.746, 1.932, 6.168], [1.948, 5.701, 7.466], [1.938, 9.78, 7.512], [5.796, 5.77, 7.557], [5.813, 1.937, 7.553], [5.799, 9.7, 7.577], [1.934, 1.922, 7.568], [1.956, 7.719, 8.665], [5.816, 7.723, 8.907], [5.806, 0.024, 8.952], [5.8, 3.856, 8.942], [1.915, 3.846, 8.949], [1.94, 0.036, 9.006], [3.733, 7.713, 10.116], [0.178, 7.675, 10.116], [3.858, 3.822, 10.318], [7.709, 0.037, 10.389], [7.725, 3.894, 10.368], [3.906, 0.082, 10.378], [0.089, 9.544, 11.53], [3.971, 9.606, 11.623], [3.899, 5.818, 11.588], [0.091, 5.892, 11.71], [7.576, 1.998, 11.761], [5.819, 7.664, 11.97], [3.929, 1.986, 11.936], [2.016, 9.368, 12.572], [5.7, 4.605, 13.2], [2.259, 6.957, 13.316], [5.884, 1.964, 13.292], [1.613, 2.503, 13.503], [4.076, 11.564, 13.665], [4.2, 8.956, 13.723], [7.362, 6.442, 13.82], [7.252, 9.383, 13.996], [5.343, 7.182, 14.804], [6.975, 0.383, 14.877], [4.213, 2.679, 14.962], [0.894, 4.84, 14.998], [2.216, 9.556, 14.94], [3.633, 5.169, 15.463], [6.838, 2.925, 15.494], [1.968, 0.518, 15.455], [0.639, 7.53, 15.702], [5.181, 9.93, 15.704], [3.482, 7.814, 16.889], [5.042, 0.909, 17.071], [6.534, 5.545, 16.859], [0.324, 10.185, 17.077], [1.995, 3.148, 16.962], [0.158, 1.244, 16.954], [1.767, 5.834, 17.0], [3.218, 10.56, 16.915], [4.853, 3.558, 17.042], [6.325, 8.19, 16.926], [5.177, 9.862, 18.302], [6.828, 2.929, 18.283], [0.579, 7.53, 18.29], [2.139, 0.6, 18.274], [3.711, 5.242, 18.285], [6.947, 0.226, 19.002], [0.756, 4.851, 18.946], [2.344, 9.492, 18.935], [3.85, 2.537, 19.014], [5.408, 7.183, 18.94], [0.984, 2.239, 20.289], [2.523, 6.872, 20.269], [4.065, 11.526, 20.321], [5.631, 4.558, 20.259], [7.164, 9.199, 20.285], [4.268, 8.85, 20.299], [5.818, 1.895, 20.288], [7.362, 6.536, 20.286], [1.187, 11.171, 20.27], [2.72, 4.217, 20.289], [6.965, 0.216, 21.627], [0.758, 4.86, 21.604], [2.309, 9.494, 21.612], [3.873, 2.546, 21.634], [5.409, 7.176, 21.609], [5.244, 9.866, 22.285], [6.78, 2.908, 22.274], [0.6, 7.552, 22.272], [2.134, 0.579, 22.284], [3.698, 5.228, 22.272], [3.482, 7.843, 23.6], [5.023, 0.881, 23.623], [6.579, 5.54, 23.598], [0.387, 10.159, 23.621], [1.928, 3.212, 23.595], [0.188, 1.23, 23.62], [1.737, 5.876, 23.583], [3.28, 10.504, 23.606], [4.825, 3.567, 23.625], [6.382, 8.189, 23.606], [5.217, 9.853, 24.931], [6.793, 2.927, 24.902], [0.611, 7.548, 24.943], [2.162, 0.566, 24.928], [3.672, 5.239, 24.947], [6.943, 0.185, 25.594], [0.789, 4.904, 25.59], [2.313, 9.47, 25.613], [3.846, 2.539, 25.599], [5.41, 7.181, 25.6], [0.995, 2.259, 26.824], [2.562, 6.851, 27.024], [4.059, 11.457, 26.989], [5.633, 4.593, 26.884], [7.137, 9.203, 26.922], [4.286, 8.832, 26.957], [5.821, 1.857, 26.84], [7.36, 6.589, 26.945], [1.148, 11.16, 26.911], [2.765, 4.238, 26.998]]}}], "notes_on_the_results": {"notes": ["in cells 1 and 2 the two interfaces together are rich in the semiconductor's anions, as the search could choose among a face's endings and add atoms; a real contact with fewer to draw on could have another barrier", "in 1 of its 2 cells the two crystals have mixed, so the interface isn't abrupt: the barrier there is that of the mixed layer found, and not of the contact's own crystal and face, and the interface energy includes the heat of that reaction, as far as this thin cell and short search let it go", "the search could add or remove atoms at the chemical potentials given, as if from a reservoir, and the interface energy includes what that gained; had the two crystals been their only source, with pure elements left over, the same cells would give 2.17 J/m², or less if those elements reacted in turn"]}, "run_times": ["structure search with the learned potential PET-MAD, 2 runs (122 to 226 atoms): 716 to 1,516 s each on 16 vCPUs (AMD EPYC).", "r²SCAN relaxation in our DFT code, 2 runs (122 to 226 atoms): 100 to 276 s each on 16 vCPUs (AMD EPYC, Intel Xeon).", "r²SCAN single point in our DFT code (122 atoms): 564 s on 16 vCPUs (Intel Xeon).", "r²SCAN single point in our DFT code (226 atoms): 144 s on 60 vCPUs (AMD EPYC)."]}